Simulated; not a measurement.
{"formula": "Y2CdGe2", "space_group": "P4/mbm", "property": "electric field gradients and quadrupole couplings", "method": {"name": "r²SCAN", "program": "dft", "known_error": "In our tests on 74 crystals, 83 quadrupole couplings of various elements lay typically 10% from the measured ones, and within 25% four times in five, though small ones can be far off."}, "notes": ["The gradients are for atoms at rest. Vzz is the tensor's principal value of largest size. A coupling is the size of eQVzz/h, for the isotope's tabulated quadrupole moment Q (Stone, IAEA, INDC(NDS)-0833, 2021)."], "caution": "Some of these results are doubtful; see the notes after them.", "values": {"sites": {"Y": {"Vzz_1e21_V_per_m2": 3.54, "asymmetry": 0.94}, "Cd": {"Vzz_1e21_V_per_m2": -3.73, "asymmetry": 0.0}, "Ge": {"Vzz_1e21_V_per_m2": -11.4, "asymmetry": 0.38, "Vzz_axis": "along c", "isotope": "73Ge", "quadrupole_coupling_size_MHz": 53.9, "highest_NQR_line_MHz": 8.87}}}, "structure": {"cell": {"a": 7.296, "c": 4.198}, "sites": [["Y", "4g", 0.1789, 0.6789, 0], ["Cd", "2b", 0, 0, 0.5], ["Ge", "4h", 0.379, 0.879, 0.5]], "relaxed_in": "r²SCAN", "starting_structure": "a calculated one from the Materials Project"}, "ground_state": {"method": "r²SCAN", "program": "dft", "energy_above_hull_meV_per_atom": 0, "magnetic_order": "none"}, "notes_on_the_results": {"notes": ["By Löwdin's projections, Ge's p orbital along the axis of Vzz holds 1.22 electrons, and the two across it 1.04 each on average. These counts move charge from anions to cations, so they compare only between sites with like neighbours, and to about 0.03 electron. In our tests an imbalance of under 0.2 electron followed the gradient poorly.", "At Y and Cd, a coarser mesh of k-points may change the gradient by up to a quarter, or by 0.04 × 10²¹ V/m² where it is small.", "Where the asymmetry is near 1, Vzz's sign and axis say little."]}, "run_times": {"this_property": ["r²SCAN single point with electric field gradients, 2 runs (10 atoms): 9 s (882 k-points) and 13 s (1,782 k-points) on 16 vCPUs (AMD EPYC).", "r²SCAN single point (10 atoms, 384 k-points): 21 s on 4 vCPUs (AMD EPYC).", "Together these used 7.3 vCPU-minutes."]}}